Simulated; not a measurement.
{"formula": "Li6CoBr6Cl2", "space_group": "R-3m", "property": "band gap", "method": {"name": "HSE06, without phonons or spin–orbit coupling", "program": "dft", "known_error": "In our tests on 44 magnetic insulators of 3d metals, HSE06 missed the measured gap, mostly an edge of absorption, by 0.7 eV on average, and was usually too wide."}, "notes": ["Whether the gap is direct is judged in the zone of the magnetic cell, which is twice as large as the crystal's primitive cell and folds its bands.", "Excitations within a partly filled d shell can absorb light far below this gap.", "The remaining notes are on the crystal's structure and ground state.", "r²SCAN+U can choose the wrong magnetic order, or give one to a crystal that really has none.", "With a U, an order of the d orbitals can distort a crystal far more than it really does."], "structure": {"cell": {"a": 7.609, "c": 18.573}, "sites": [["Li", "9d", 0.5, 0, 0.5], ["Li", "9e", 0.5, 0, 0], ["Co", "3a", 0, 0, 0], ["Br", "18h", 0.1621, 0.8379, 0.0806], ["Cl", "6c", 0, 0, 0.2496]], "relaxed_in": "r²SCAN+U (U = 2.3 eV on Co)", "starting_structure": "a calculated one, made by putting other elements into a structure from the Materials Project or the Crystallography Open Database and relaxing it with the learned potential PET-OMat"}, "values": {"band_gap_eV": 3.77, "gap_type": "direct", "least_direct_gap_eV": 3.77, "sizes_of_the_largest_moments_within_atomic_spheres_μB": {"Co": 2.68}}, "ground_state": {"method": "r²SCAN+U", "program": "dft", "energy_above_hull_meV_per_atom": 15, "band_gap_eV": 2.84, "magnetic_order": "antiferromagnetic"}, "notes_on_the_results": {"notes": ["The remaining notes are on the crystal's structure and ground state.", "The crystal's structure is within 0.1 Å of space group Fm-3m.", "The crystal's relaxation began in space group Fm-3m with 15 atoms in the primitive cell, and didn't keep that symmetry."]}, "run_times": {"this_property": ["HSE06 single point with band energies (30 atoms, 12 k-points, bands at 7 k-points, spin-polarised): 80 s on 16 vCPUs (Intel Xeon)."]}}